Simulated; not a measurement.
{"material": "amorphous Si₄₉Al₂₂B₂₁Zn₈ oxide", "nominal_atomic_percent": {"Al": 8.13, "B": 7.76, "O": 63.03, "Si": 18.11, "Zn": 2.96}, "how_its_cells_were_made": "The learned potential PET-MAD-S 1.6 cooled 6 melts of about 100 atoms (starting temperature 4300 to 4500 K) at 120 K/ps, with its pressure corrected to DFT's, to 45% of their starting temperature, and then to 300 K in a few ps. VASP, in r²SCAN+rVV10 without spin, then relaxed each glass's atoms and volume at 0 K. Springs kept the hot anions from pairing. So fast a quench leaves more disorder than a real glass has, and the composition may really crystallise or unmix.", "cell": "Number 1 of 6. One cell's values scatter about the glass's.", "atoms_in_the_cell": {"Al": 8, "B": 8, "O": 63, "Si": 18, "Zn": 3}, "structure": {"method": "A learned potential's quench, last relaxed in r²SCAN+rVV10 by our DFT code.", "cubic_cell_side_angstrom": 10.838, "positions_angstrom": {"Al": [[1.77, 4.73, 7.8], [4.41, 7.47, 8.54], [5.63, 9.07, 4.51], [1.6, 8.52, 2.09], [0.94, 10.05, 7.22], [0.04, 6.63, 3.19], [3.88, 4.79, 10.5], [0.26, 1.78, 8.19]], "B": [[7.21, 8.52, 7.85], [7.29, 7.28, 3.49], [5.77, 0.42, 5.0], [5.72, 0.18, 2.22], [8.14, 0.44, 1.43], [4.55, 8.88, 2.14], [4.67, 2.17, 7.58], [2.46, 2.68, 9.75]], "O": [[5.33, 3.39, 7.62], [8.06, 7.6, 8.43], [4.47, 8.47, 3.41], [7.28, 5.73, 10.18], [2.83, 5.12, 1.0], [3.11, 10.8, 0.16], [1.1, 6.3, 8.09], [5.84, 3.58, 3.56], [4.19, 5.71, 3.2], [3.56, 8.41, 1.29], [0.07, 0.95, 3.67], [3.22, 7.53, 7.26], [1.47, 8.77, 0.33], [3.55, 2.18, 6.74], [5.03, 1.13, 8.32], [0.02, 3.3, 4.83], [2.02, 4.5, 6.12], [6.76, 6.03, 3.4], [7.97, 4.14, 1.31], [1.91, 9.93, 3.0], [10.14, 3.02, 2.25], [8.82, 1.14, 0.46], [0.87, 8.55, 6.26], [2.03, 1.52, 2.07], [3.86, 8.9, 9.47], [6.25, 1.59, 5.41], [9.32, 8.48, 0.19], [9.54, 2.38, 9.08], [10.22, 10.81, 8.06], [2.72, 3.95, 9.19], [4.62, 1.19, 1.95], [7.29, 3.01, 9.96], [7.79, 0.51, 9.0], [8.57, 1.24, 6.56], [1.19, 8.88, 8.61], [8.09, 7.68, 2.44], [9.07, 5.12, 8.44], [7.03, 8.11, 4.54], [6.62, 5.63, 7.63], [1.91, 4.43, 3.45], [7.52, 3.67, 6.15], [5.88, 10.77, 3.69], [10.59, 8.3, 2.55], [5.43, 4.15, 0.48], [8.67, 10.22, 2.07], [10.2, 4.26, 10.7], [0.17, 5.93, 4.75], [3.31, 2.51, 0.01], [5.85, 8.44, 7.93], [5.33, 5.15, 5.52], [8.59, 2.17, 4.16], [5.46, 9.77, 1.61], [7.85, 9.56, 7.2], [6.87, 0.92, 1.7], [2.57, 1.03, 4.61], [5.31, 10.25, 5.8], [2.74, 10.46, 6.98], [4.39, 6.08, 9.51], [1.78, 6.86, 2.69], [10.05, 5.66, 2.06], [0.35, 3.67, 8.11], [0.96, 1.17, 6.69], [1.56, 1.77, 9.37]], "Si": [[1.62, 7.69, 7.44], [1.05, 4.58, 4.85], [6.15, 4.41, 6.69], [7.75, 6.04, 8.67], [8.25, 1.73, 9.92], [6.97, 4.33, 0.05], [3.02, 9.22, 10.77], [10.14, 2.38, 3.73], [9.98, 4.03, 9.14], [3.25, 1.26, 1.06], [5.52, 5.1, 3.9], [9.61, 4.3, 1.41], [8.6, 0.06, 7.66], [2.74, 5.49, 2.54], [1.62, 0.6, 3.35], [2.54, 1.05, 6.22], [7.74, 2.21, 5.53], [9.16, 8.67, 1.76]], "Zn": [[4.56, 10.2, 7.83], [10.77, 8.63, 9.95], [5.8, 2.78, 1.95]]}}, "density": {"method": "The volume that VASP's r²SCAN+rVV10 gave after the learned potential's quench.", "known_error": "It was 4% from the measured density (root mean square) in 45 oxide glasses and dense films.", "g_per_cm3": 2.62}, "thermal_conductivity": {"method": "Calculated by the harmonic theory of Allen and Feldman, in r²SCAN+rVV10 without spin, by our plane-wave PAW DFT code. That relaxed the cell's atoms again at its volume, to 0.003 eV/Å, and found its force constants by perturbation theory, at 500 eV and Γ. They were interpolated to 4×4×4 wavevectors, with the long-ranged forces of the Born charges. A mode's diffusivity sums its couplings to the others by the heat flux, and we gave that sum's delta function a Gaussian's standard deviation of 1.6 meV, which is four spacings of the lower half of the modes. The modes have Bose–Einstein statistics, and the structure is frozen at every temperature. Anharmonicity, the long free paths of sound waves, any electrons' heat and a film's interfaces are left out.", "known_error": "It usually reads low, and it failed its check on films. For about 55 bulk oxide glasses at room temperature, it gave a median 0.8 of the measured value, and 0.65 to 1.1 for eight in ten. About a quarter of those were measured as diffusivities, which we multiplied by our own heat capacities. For 19 oxide and nitride films the median was 0.8 too, but that range was 0.5 to 1.6, and it predicted the changes between one laboratory's films no better than assuming none. In–Zn and In–Ga–Zn oxides read 0.45 to 0.75, and no oxide of Hf or Zr could be checked. Other temperatures are nearly unchecked, and the cold values can be much lower still, as Si₃N₄'s was at 100 K.", "at_300_k_w_per_m_k": 0.851, "along_x_y_and_z_at_300_k_w_per_m_k": [0.829, 0.912, 0.811], "by_temperature_w_per_m_k": {"100 K": 0.41, "150 K": 0.578, "200 K": 0.697, "250 K": 0.785, "300 K": 0.851, "400 K": 0.941, "500 K": 0.997, "600 K": 1.03}}, "dielectric_response": {"method": "Perturbation theory in r²SCAN+rVV10 by our DFT code, on a shifted 2×2×2 mesh, with the ions' part from the harmonic modes at Γ. One soft mode can dominate that part in a cell.", "known_error": "These weren't themselves checked against measurements. In 356 oxide cells both constants were a median 2% above those of a method in VASP, whose static constant erred by about 25% against measured oxides. That one was 1.6 to 1.8 times too high for five of nine films with much La or Zr, and only 0.4 to 0.6 of the four highest measured constants, those of Nb₂O₅, SrTa₂O₆, LaLuO₃ and a bismuth borate.", "electronic_dielectric_constant": 2.41, "static_dielectric_constant": 5.16, "mean_born_charges_e": {"Al": 2.72, "B": 2.23, "O": -1.64, "Si": 3.21, "Zn": 2.02}}, "run_times": ["r²SCAN+rVV10 relaxation, perturbation theory with a field and Allen–Feldman sums in our DFT code (100 atoms): 440 s on 16 vCPUs (AMD EPYC)."]}